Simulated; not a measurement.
{"property": "adsorption energy", "adsorbate": "H", "adsorbate_name": "hydrogen atom", "adsorbate_formula": "H", "surface": "bare TiC(100)", "series": ["Adsorption of single atoms on bare TiC(100), changing the element", "Adsorption of H on the bare (100) faces of cubic nitrides and carbides, changing the compound"], "definition": "The energy of the slab with one adsorbate, less those of the relaxed clean slab and the free adsorbate, so that a negative one means binding. It has no zero-point, thermal or spin–orbit term.", "method": "Plane-wave PAW DFT, with a dipole correction and Gaussian smearing of 0.2 eV, extrapolated to none. r²SCAN+rVV10 relaxed the slabs at a cutoff of 570 eV with a shifted 2×2 mesh, and their energies are single points with a Γ-centred 3×3 mesh. rev-vdW-DF2, vdW-DF2 and RPBE each relaxed the lowest structure and its references again, with no search of its own (so a looser form may be lower in it) and with the slab scaled to its own lattice, at 510 eV (570 for vdW-DF2). The free adsorbate is in a box, at Γ with 0.01 eV of smearing. The DFT code's cutoffs are the middle of a smooth edge, and its single points have its search for lower electronic states. The slab's runs have no spin, and that with the adsorbate was tested for a magnetic state.", "slab": "The slab was cut from the bulk crystal, with 4 atomic layers. The lowest 2 are held at the bulk's places. Its cell has 52 Ti and 52 C, and one adsorbate on one side, which is 0.82 per nm².", "search": "The learned potential PET-MAD with D3 and another learned potential proposed poses from 128 starts and 8 further moves. DFT took a few steps in 8 trials, and went on to relax 2. The search didn't look for reactions with the surface or for sites beneath it, which may lie lower. Starts were put in contact, so a barrier may lie between the gas and a structure here.", "known_errors": "Against 5 measured energies of small molecules on RuO₂, IrO₂ and TiN, r²SCAN+rVV10 failed our check. It missed them by 0.47 eV on average (41% of their mean), mostly binding too strongly. The other methods' errors in the energies were 31% in rev-vdW-DF2, 17% in vdW-DF2 and 36% in RPBE. Against the RPA on its own structures, on Cu, Ru, Mo and TiN, r²SCAN+rVV10 bound molecules more strongly by 0.42 eV on average (44%, in 38 cases), and atoms and radicals by 0.45 eV (12%, in 17). rev-vdW-DF2 did so by 21% and 13%. In 70 random cases, two searches that were at least as thorough as this one differed by over 0.05 eV in five (by up to 1.2 eV, or about 50%), and in a sixth only one of them found a minimum with the molecule whole. So a lower structure is missed in a few per cent or more. In 25 cases, 1.3 to 2 times the area moved the energy by 0.02 eV on average (1%), and 0.19 at most. On ten metallic faces two more held layers moved CO's and O's energies by 0.06 eV on average (2%), and by 0.13 at most.", "adsorption_energy_eV": {"r²SCAN+rVV10": -2.85, "rev-vdW-DF2": -2.83, "vdW-DF2": -2.73, "RPBE": -2.63}, "agreement": "The 4 functionals agree on the sign. They span 0.22 eV, or 8% of r²SCAN+rVV10's value.", "the_same_from_half_of_H2_eV": {"r²SCAN+rVV10": -0.52, "rev-vdW-DF2": -0.4, "vdW-DF2": -0.29, "RPBE": -0.34}, "in_r²SCAN+rVV10": {"geometry": {"about": "A bond here is a distance within 0.4 Å of the sum of two covalent radii, or 0.3 Å with H.", "binding": "It is bonded to 1 C of the surface.", "bonds_to_the_surface": {"adsorbate H to surface C (which had bonds to 5 Ti)": {"ang": [1.12], "bond_index_ICOBI": [0.85]}}, "height_of_its_lowest_H_over_the_outermost_C_and_Ti_ang": 1.23, "largest_move_in_the_slab_but_for_H_ang": {"C": 0.06}, "shortest_distance_to_its_periodic_images_ang": 11.02}, "parts_of_the_energy_eV": {"straining_the_slab": 0.12, "joining_the_two_in_those_shapes": -2.97}, "rVV10's_term_within_the_whole_eV": -0.03, "bader_charges_e": {"net_on_the_adsorbate's_atoms": 0.0, "at_its_closest_bonds_before_and_after": {"surface C (which had bonds to 5 Ti)": [-1.74, -1.5]}}, "work_function_clean_and_covered_eV": [4.51, 4.28], "moments_muB": {"free_adsorbate": 1.0, "clean_slab": 0.0, "slab_with_the_adsorbate": 0.0, "of_which_on_the_adsorbate_by_hirshfeld": 0.0}, "vibrations": {"about": "Harmonic and unscaled. The slab is fixed. Modes against the surface are rough, and those under 100 cm⁻¹ aren't listed.", "adsorbed_per_cm": [2726, 128, 126], "change_of_zero_point_energy_on_adsorption_eV": 0.18}, "structure": {"about": "In Å, from the slab's nearest atom, with z along the outward normal.", "cell_ang": [[11.016, 0.0, 0.0], [0.0, 11.016, 0.0], [0.0, 0.0, 24.0]], "adsorbate": ["H 0.00 0.01 1.12"], "nearest_atoms_of_the_slab": ["C 0.00 0.00 0.00", "Ti -0.43 2.16 -0.18", "Ti 2.16 0.43 -0.18", "Ti -2.16 -0.43 -0.18", "Ti 0.43 -2.16 -0.17", "C 1.70 2.55 -0.06", "C -2.55 1.70 -0.06", "C 2.55 -1.70 -0.06", "C -1.70 -2.55 -0.06", "Ti 0.00 0.00 -2.26"]}}, "as_the_other_functionals_relaxed_it": {"rev-vdW-DF2": {"lattice_longer_by_percent": 0.0, "bond_from_its_H_to_C_ang": 1.13}, "vdW-DF2": {"lattice_longer_by_percent": 2.0, "bond_from_its_H_to_C_ang": 1.12}, "RPBE": {"lattice_longer_by_percent": 0.9, "bond_from_its_H_to_C_ang": 1.13}}, "orbital_levels_from_the_vacuum_eV": {"about": "An empty level within 1.2 eV of the vacuum is left out.", "r²SCAN+rVV10": {"free_adsorbate": {"highest_filled": -7.98}}}, "runs_below": "They are those on the slab with its adsorbate, and any that ran out of memory. The references' had like inputs, and are left out with their warnings. The first steps were stopped after six on purpose, which the DFT code can call a failure.", "run_times": ["relaxations with a learned potential, and not DFT (105 atoms): 10 s on one shared H100.", "search for poses with the learned potential PET-MAD-S 1.6.0 and D3 (105 atoms): 430 s on 16 vCPUs (AMD EPYC).", "r²SCAN+rVV10 first steps from several poses in the DFT code, 2 runs (105 atoms): 493 to 663 s each on 8 vCPUs (AMD EPYC).", "r²SCAN+rVV10 relaxation (105 atoms): 255 s on 8 vCPUs (AMD EPYC).", "r²SCAN+rVV10 forces at displaced structures, for vibrations, in the DFT code (105 atoms): 476 s on 8 vCPUs (AMD EPYC).", "r²SCAN+rVV10 single point (105 atoms): 1,061 s on 16 vCPUs (AMD EPYC).", "rev-vdW-DF2 relaxation (105 atoms): 119 s on 8 vCPUs (AMD EPYC).", "rev-vdW-DF2 single point (105 atoms): 122 s on 8 vCPUs (Intel Xeon).", "vdW-DF2 relaxation (105 atoms): 243 s on 8 vCPUs (AMD EPYC).", "vdW-DF2 single point (105 atoms): 150 s on 8 vCPUs (AMD EPYC).", "RPBE relaxation (105 atoms): 84 s on 8 vCPUs (AMD EPYC).", "RPBE single point (105 atoms): 136 s on 8 vCPUs (AMD EPYC).", "run in the DFT code that needed more memory: 390 s on 8 vCPUs (AMD EPYC)."]}